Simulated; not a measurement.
{"formula": "C18H26", "space_group": "P-1", "property": "relaxed structure and formation energy", "method": {"name": "r²SCAN+rVV10", "program": "dft", "known_error": "On molecular and organic crystals with hydrogen in our tests, none with a Hubbard U, it put 14 formation energies 0.1 eV per atom below their measured enthalpies, and made volumes 5% too small, on average. Its competing phases and elements may have used any of our builds. Put on one zero, their energies agreed within 0.13 meV per atom in nine of ten, but about one magnetic run in fifty ended in another state."}, "notes": ["A learned potential took the relaxation's first steps, and DFT finished it. No distortion of lower symmetry was looked for, except any that an order of spins or orbitals brings, so the crystal may be unstable against one.", "The hull is built from a list of measured and predicted phases of these elements, in the same method. Most of those were relaxed by a learned potential and then loosely by DFT, which in a few left the potential's cell as it was.", "The formation energy leaves out zero-point energy, which matters with so much hydrogen.", "The cohesive energy is relative to free atoms, and not to free molecules.", "An organic compound can lie far above the hull and still keep, since its bonds change only over high barriers.", "The groups are judged by their atoms' distances, and leave out bonds to metals.", "A label such as C1 counts that element's sites, in the structure's order.", "The formation energy is relative to graphite and H₂ molecules.", "Our list of phases has no other structure of this formula, so none was compared.", "In a crystal of molecules, the gap in r²SCAN+rVV10 was typically 35 to 45% narrower than by G₀W₀ in our tests."], "structure": {"cell": {"a": 6.779, "b": 7.412, "c": 8.256, "alpha": 64.69, "beta": 68.41, "gamma": 69.19}, "sites": [["C", "2i", -0.0105, 0.2653, 0.0058], ["C", "2i", -0.0009, 0.1107, 0.9234], ["C", "2i", 0.1075, 0.7729, 0.3523], ["C", "2i", 0.1323, 0.1776, 0.6025], ["C", "2i", 0.1891, 0.8075, 0.1681], ["C", "2i", 0.1948, 0.1094, 0.7596], ["C", "2i", 0.229, 0.6892, 0.4971], ["C", "2i", 0.2721, 0.2128, 0.4092], ["C", "2i", 0.4229, 0.7474, 0.0715], ["H", "2i", -0.0053, 0.4156, 0.898], ["H", "2i", 0.1267, 0.216, 0.066], ["H", "2i", 0.1608, 0.7183, 0.8852], ["H", "2i", 0.1684, 0.7866, 0.5826], ["H", "2i", 0.2069, 0.5355, 0.5911], ["H", "2i", 0.2278, 0.374, 0.3229], ["H", "2i", 0.2503, 0.1215, 0.3447], ["H", "2i", 0.3612, 0.0654, 0.7689], ["H", "2i", 0.4035, 0.6795, 0.4375], ["H", "2i", 0.4447, 0.1743, 0.4043], ["H", "2i", 0.4413, 0.6709, 0.9773], ["H", "2i", 0.4994, 0.8769, -0.014], ["H", "2i", 0.5198, 0.6418, 0.1704]], "relaxed_in": "r²SCAN+rVV10", "before_relaxation": {"source": "a measured one from the Crystallography Open Database", "space_group": "P-1", "cell": {"a": 7, "b": 7.581, "c": 8.336, "alpha": 64.62, "beta": 68.72, "gamma": 69.64}, "sites": [["C", "2i", 0.0002, 0.256, 0.0066], ["C", "2i", 0.0008, 0.1084, 0.9245], ["C", "2i", 0.1072, 0.7712, 0.3487], ["C", "2i", 0.1253, 0.177, 0.6051], ["C", "2i", 0.1827, 0.8072, 0.1661], ["C", "2i", 0.1881, 0.1069, 0.7602], ["C", "2i", 0.2286, 0.6854, 0.4915], ["C", "2i", 0.2604, 0.2112, 0.4127], ["C", "2i", 0.4089, 0.7505, 0.0686], ["H", "2i", 0.0019, 0.3888, 0.9113], ["H", "2i", 0.1251, 0.2083, 0.0541], ["H", "2i", 0.1269, 0.735, 0.8932], ["H", "2i", 0.1799, 0.772, 0.565], ["H", "2i", 0.2063, 0.5509, 0.5714], ["H", "2i", 0.2237, 0.3531, 0.3382], ["H", "2i", 0.2369, 0.1291, 0.3603], ["H", "2i", 0.337, 0.0627, 0.768], ["H", "2i", 0.3789, 0.6771, 0.4314], ["H", "2i", 0.4089, 0.1735, 0.4138], ["H", "2i", 0.4187, 0.6928, 0.98], ["H", "2i", 0.4676, 0.87, 0.0038], ["H", "2i", 0.4885, 0.6515, 0.1581]]}}, "values": {"formation_energy_eV_per_atom": -0.078, "energy_above_hull_meV_per_atom": 113, "cohesive_energy_eV_per_atom": 4.61, "band_gap_eV": 2.89, "gap_is_direct": false, "least_direct_gap_eV": 3.01, "density_g_per_cm3": 1.19, "volume_Å3_per_atom": 7.7, "magnetic_order": "none", "covalent_groups_of_non_metals_per_formula_unit": {"C18H26": 1}, "dimensions_of_bonding": 0, "is_polar": false, "nearest_neighbours_Å": {"C–H": 1.08, "C–C": 1.35}, "neighbours": {"C1, C7, C8 and C9": "3 H at 1.09 to 1.10 Å and 1 C at 1.49 to 1.54 Å", "C2": "4 C at 1.51 to 1.59 Å", "C3, C4 and C5": "3 C at 1.35 to 1.53 Å", "C6": "1 H at 1.08 Å and 2 C at 1.35 and 1.51 Å (C–C–C 111°)", "H1, H2, H3, H4, H5, H6, H7, H8, H9, H10, H11, H12 and H13": "1 C at 1.08 to 1.10 Å"}, "lowest_mixture_of_other_formulas": [{"formula": "CH4", "space_group": "I-43m", "share_of_atoms": 0.739, "formation_energy_eV_per_atom": -0.258, "structure_is_from": "the Materials Project"}, {"formula": "C", "share_of_atoms": 0.261}], "energy_above_that_mixture_meV_per_atom": 113}, "measured": ["Measured at 100 K: a = 7.000 Å, b = 7.581 Å, c = 8.336 Å, α = 64.62°, β = 68.72° and γ = 69.64° (Inorganic Chemistry, 2007; COD 4307996). The relaxed volume is 6.5% smaller. In the measured cell, the relaxed fractional coordinates put every atom but H within 0.11 Å of its measured place, and every H within 0.25 Å. A measured place of H is often rough, above all where it was found with X-rays, which hardly see H and put it too near the atom that it is bonded to.", "Measured: volume 8.24 Å³/atom (100 K, diffraction)."], "notes_on_the_results": {"notes": ["Its volume ends 7% smaller than in the measured structure from which it began. The calculation leaves out thermal and zero-point expansion.", "The strongest bonds, judged by their lengths, form separate C₁₈H₂₆ groups, and the shortest contact between those is H–H at 1.94 Å. Between atoms other than H it is C–C at 3.49 Å.", "No moments survive from a start with parallel spins.", "The band gap is indirect, from the zone-boundary point k = (0.5, 0, 0.5) to the zone-boundary point k = (0, 0, 0.5). The least direct gap lies at the zone-boundary point k = (0, 0, 0.5). Here k is in the reciprocal axes of the conventional cell."]}, "run_times": {"relaxation_and_ground_state": ["The learned potential PET-MAD, first guess at the structure, which DFT may not use (44 atoms): 22 s on 4 vCPUs (AMD EPYC).", "r²SCAN+rVV10 single point (44 atoms, 36 k-points, spin-polarised): 8 s on 16 vCPUs (AMD EPYC).", "r²SCAN+rVV10 relaxation, 2 runs (44 atoms): 13 s (144 k-points, 2 steps) and 17 s (36 k-points, 12 steps) on 16 vCPUs (AMD EPYC).", "r²SCAN+rVV10 single point with band energies, 2 runs (44 atoms, 36 k-points): 8 s (bands at 60 k-points) and 12 s (bands at 146 k-points) on 16 vCPUs (AMD EPYC).", "Together these used 17 vCPU-minutes."]}}